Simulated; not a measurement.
{"title": "Ca dissolved in TiSi₂", "series": ["Ca in silicides, on a metal's site", "Ca in silicides, on a non-metal's site", "Guests in TiSi₂, on the Si site", "Guests in TiSi₂, on the Ti site"], "method": "Plane-wave PAW DFT in our DFT code, in a neutral periodic cell of the ideal crystal, of fixed size, at 0 K, with no zero-point energy or spin–orbit coupling. The learned potential PET-OMat-S 1.0 proposed starting structures, and gives none of the values. r²SCAN relaxed them with quicker settings: a 2×2×2 k-mesh, a smearing of 0.2 eV, coarser grids, larger cores for a host's late metals, and plane waves that fade out around 390 eV. r²SCAN's energies are single points at those structures, on a 6×6×5 mesh (interpolated from a coarser one) with that cutoff at 390 eV and a search for lower electronic and magnetic states, and are extrapolated from a smearing of 0.1 eV to none. PBEsol, RPBE and optB86b-vdW gave single points on the coarse mesh, with spin only where r²SCAN has moments and with those structures stretched to each one's own lattice, and take r²SCAN's correction for the mesh.", "definitions": "A solution energy is that of putting one guest atom in the crystal, and is positive where that costs energy. The guest comes from face-centred cubic Ca. A removed host atom goes to a reservoir at either of two limits. Each is where the host meets that pure element (hexagonal close-packed Ti; diamond-cubic Si) or, if that comes first, where the other element's vacancies cost nothing. Each method has its own limits, which are named as in r²SCAN. These are outer bounds, which ignore antisites, the host's other compounds and any that the guest would form. A relaxation volume is by how much the defect would swell the crystal at a fixed shape (which the bulk modulus also assumes), from the cell's pressure. The strain energy is roughly what that swelling would take off the solution energy, and hasn't been taken off. A route's highest saddle includes the making of any vacancy, and so is its activation energy in equilibrium, along its easiest direction. Routes and sites that aren't listed aren't compared, and may be lower.", "known_errors": "These solution energies haven't been checked against measurements. In compounds, activation energies were on average 51% off the measured ones, and 9 of 10 were too high. That misses our mark for the values. In tests, a final mesh 1.6 times as dense moved 9 solution energies by 0.03 eV on average (0.9% of their size, and 0.06 eV at most). Cells of twice the size moved 15 solution energies by 0.05 eV on average (1.4% of their size, and 0.19 eV at most). VASP in our DFT code's place moved 9 solution energies by 0.01 eV on average (0.3% of their size, and 0.03 eV at most).", "host": {"name": "TiSi₂", "structure": "the C54 phase", "space_group": "Fddd (70)", "r²SCAN lattice constants, Å": [4.779, 8.227, 8.523], "r²SCAN bulk modulus, GPa": 151, "supercell": "96 sites, at least 11.85 Å from their images", "formation energy, eV per atom": {"r²SCAN": -0.53, "PBEsol": -0.67, "RPBE": -0.52, "optB86b-vdW": -0.55}, "r²SCAN mean Bader charges, e": {"Ti": 1.25, "Si": -0.62}, "r²SCAN chemical potentials, in eV from the pure elements'": {"Ti-rich": {"Ti": 0.0, "Si": -0.79}, "Si-rich": {"Ti": -1.59, "Si": 0.0}}}, "sites": {"on the Ti site": {"solution energy, eV": {"against pure Ti": {"r²SCAN": 3.76, "PBEsol": 3.57, "RPBE": 3.52, "optB86b-vdW": 3.26}, "Ti-rich": {"r²SCAN": 3.76, "PBEsol": 3.57, "RPBE": 3.52, "optB86b-vdW": 3.26}, "Si-rich": {"r²SCAN": 2.17, "PBEsol": 1.56, "RPBE": 1.97, "optB86b-vdW": 1.61}}, "agreement": "r²SCAN, PBEsol, RPBE and optB86b-vdW put its value against pure Ti from 3.26 to 3.76 eV, a spread of 13% of r²SCAN's value.", "in r²SCAN": {"guest's nearest atoms' distances, Å": {"Si": [2.68, 2.68, 2.68, 2.69, 2.87, 2.87, 2.87, 2.87, 2.91, 2.91], "Ti": [3.22, 3.22, 3.22, 3.22]}, "guest's Bader charge, e": 1.14, "guest's Bader volume, Å³": 10.8, "guest's moment, μB": 0.0, "relaxation volume, Å³": 15.6, "those distances in the perfect crystal, Å": {"Si": [2.55, 2.55, 2.55, 2.55, 2.74, 2.74, 2.74, 2.74, 2.78, 2.78], "Ti": [3.19, 3.19, 3.19, 3.19]}, "guest's distance from the site, Å": 0.0, "largest move of a host atom, Å": 0.14, "strain energy of the fixed cell, eV": 0.09, "atoms around the guest (x y z from it, Å)": "Si 1.23 0.77 -2.26; Si 1.23 -0.77 2.26; Si -1.24 0.77 2.26; Si -1.24 -0.77 -2.26; Si 2.50 1.41 0.04; Si -2.50 1.41 -0.04; Si 2.50 -1.42 -0.04; Si -2.50 -1.42 0.04; Si 0.00 2.90 0.00; Si 0.00 -2.91 0.00; Ti 1.19 2.07 2.15; Ti -1.19 2.07 -2.15; Ti 1.19 -2.08 -2.15; Ti -1.19 -2.08 2.15"}}, "on the Si site": {"solution energy, eV": {"against pure Si": {"r²SCAN": 3.03, "PBEsol": 3.21, "RPBE": 3.05, "optB86b-vdW": 2.75}, "Ti-rich": {"r²SCAN": 2.24, "PBEsol": 2.21, "RPBE": 2.28, "optB86b-vdW": 1.92}, "Si-rich": {"r²SCAN": 3.03, "PBEsol": 3.21, "RPBE": 3.05, "optB86b-vdW": 2.75}}, "agreement": "r²SCAN, PBEsol, RPBE and optB86b-vdW put its value against pure Si from 2.75 to 3.21 eV, a spread of 15% of r²SCAN's value.", "in r²SCAN": {"guest's nearest atoms' distances, Å": {"Ti": [2.71, 2.72, 2.82, 2.83, 2.96], "Si": [2.75, 2.75, 2.78, 2.86, 2.86, 3.09, 3.1, 3.17, 3.18]}, "guest's Bader charge, e": 1.06, "guest's Bader volume, Å³": 11.2, "guest's moment, μB": 0.0, "relaxation volume, Å³": 15.7, "those distances in the perfect crystal, Å": {"Si": [2.52, 2.52, 2.67, 2.79, 2.79, 3.19, 3.19, 3.19, 3.19], "Ti": [2.55, 2.55, 2.74, 2.74, 2.78]}, "guest's distance from the site, Å": 0.07, "largest move of a host atom, Å": 0.27, "strain energy of the fixed cell, eV": 0.09, "atoms around the guest (x y z from it, Å)": "Ti -1.27 -0.84 -2.25; Ti 1.26 -0.84 2.26; Si 1.38 0.64 -2.29; Si -1.37 0.63 2.30; Si 0.00 2.78 0.01; Ti 2.49 1.34 0.00; Ti -2.49 1.34 0.02; Si 2.41 -1.54 0.06; Si -2.41 -1.54 -0.04; Ti 0.00 -2.96 0.01; Si -1.18 1.93 -2.10; Si 1.17 1.93 2.12; Si 1.15 -2.08 -2.09; Si -1.16 -2.08 2.11"}}}, "compared": {"Ti-rich": {"lowest of these sites": {"r²SCAN": "Si site", "PBEsol": "Si site", "RPBE": "Si site", "optB86b-vdW": "Si site"}, "each route's highest saddle over the guest on its lowest site, eV": {"by Si vacancies": {"r²SCAN": 1.99, "PBEsol": 2.29, "RPBE": 1.91, "optB86b-vdW": 2.05}}}, "Si-rich": {"lowest of these sites": {"r²SCAN": "Ti site", "PBEsol": "Ti site", "RPBE": "Ti site", "optB86b-vdW": "Ti site"}, "each route's highest saddle over the guest on its lowest site, eV": {"by Si vacancies": {"r²SCAN": 3.64, "PBEsol": 4.95, "RPBE": 3.76, "optB86b-vdW": 4.01}}}}, "run_times": ["r²SCAN relaxation of the perfect supercell, in our DFT code (96 atoms): 31 s on 16 vCPUs (AMD EPYC).", "r²SCAN single points at the full cutoff, on the fine mesh with a search for lower electronic states, and on the coarse mesh, in our DFT code (96 atoms): 373 s on 16 vCPUs (AMD EPYC).", "single points in PBEsol, RPBE, optB86b-vdW, in our DFT code (96 atoms): 50 s on 8 vCPUs (AMD EPYC).", "relaxations of a reference crystal or molecule in each functional, in our DFT code, 8 runs (2 to 8 atoms): 5 to 85 s each on 8 vCPUs (AMD EPYC, Intel Xeon 6975P-C).", "a search for single sites' forms with the learned potential PET-OMat-S 1.0, which only proposes structures, 2 runs (96 atoms): 32 to 37 s each on 4 vCPUs (Intel Xeon).", "r²SCAN relaxations of one site, in our DFT code, 2 runs (96 atoms): 39 to 59 s each on 8 vCPUs (AMD EPYC 9755).", "r²SCAN single points at the full cutoff, on the fine mesh with a search for lower electronic states, and on the coarse mesh, in our DFT code, 2 runs (96 atoms): 24 s each on one H100.", "single points in PBEsol, RPBE, optB86b-vdW, in our DFT code, 2 runs (96 atoms): 9 to 15 s each on one H100."]}